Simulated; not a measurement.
{"formula": "AlP", "space_group": "F-43m", "property": "a dopant's or impurity's charge states, levels and formation energy", "of": {"defect": "Bi on P's site"}, "series": ["Guests on P's site in AlP (F-43m)", "Bi on P's site in different crystals"], "results": {"r²SCAN": {"method": {"name": "r²SCAN supercell at one k-point, searched from several starting structures in PBEsol, corrected for its size, and set against HSE06's band edges, with the energies of the states that are stable or nearly so from a larger supercell of 128 atoms", "program": "VASP 6.6.1 for the supercells and the alignment of the band edges, and our DFT code for the host's permittivities, gap in HSE06 and competing phases, with our own scripts for the search, the relaxations and the size correction", "known_error": "As it's run here, against 16 measured levels of s and p elements on a site (12 in Si or Ge), this method was 0.09 eV off on average, or 7% of the gap (34% at worst), where guessing mid-gap is 31% off. That passed our mark. It gave no value for 2 more. The tests of the method as it's run here weren't blind: the calculation, and our rules for which values count, were refined after results on those cases had been seen, though nothing was fitted to them. Localised holes have come out as much as 0.8 eV too deep, which for Zn in Ga₂O₃ was 108% of the measured depth. Formation energies were checked only for 8 interstitial 3d metals in Si, and were 0.43 eV (16%) from measured ones on average, and mostly too low.", "formation_energies": "They are VASP's, all lowered by 0.09 eV, which is our DFT code's difference from it on single points at a charge of 0, each with its own elements. That is because VASP's PAW files here are lighter."}, "values": {"host_band_gap_in_HSE06_eV": 2.28, "stable_charges": [1, 0], "transition_levels": [{"charges": "+1/0", "rests_on": "the carrier's orbital in the distorted cell without it, which avoids self-interaction", "above_valence_band_eV": 0.44, "below_conduction_band_eV": 1.84, "kind": "hole localised at the defect"}], "formation_energy_with_fermi_level_at_valence_band_top_eV": {"+2": 1.92, "+1": 1.9, "0": 2.34}, "formation_energy_with_fermi_level_in_mid_gap_eV": 2.34, "growth_for_these_energies": {"chemical_potentials_from_elements_at_0_K_eV": {"Bi": 0.0, "P": 0.0}}, "unpaired_electrons": {"+1": 1, "0": 0}, "capture_of_a_carrier": {"charge_before": 1, "captures": "electron", "zero_phonon_line_eV": 1.84, "relaxation_energy_eV": 0.28, "mean_phonon_energy_meV": 43, "huang_rhys_factor": 6.4, "classical_barrier_to_nonradiative_capture_eV": 2.2, "emission_peak_if_radiative_eV": 1.56, "emission_width_at_300_K_eV": 0.31}}, "bader_charges": {"method": "Bader's partition of r²SCAN's density in our DFT code, on VASP's structures and spins, in units of e. They are usually much smaller than formal charges.", "by_the_cell's_charge": {"0": {"guest": -1.85, "atom_that_it_replaces": -2.21, "nearest_neighbours": [{"element": "Al", "count": 4, "mean_charge": 2.15, "in_the_perfect_crystal": 2.21}]}}}, "second_code": {"method": "Our DFT code repeated the stable states in r²SCAN as single points on VASP's structures and spins, with its own PAW files and its own energies of the elements. It then searched each for a lower electronic state, with the spin free and the atoms held. The structures, the band edges, any change in a larger supercell and any hydrogen-like estimate are taken from the first calculation, so those aren't checked. For a localised carrier only the closed shell at its structure was repeated, since its energy is taken from that.", "levels_above_valence_band": {"(+1/0)": {"VASP_eV": 0.44, "dft_eV": 0.4, "difference_as_percent_of_the_gap": -1.7}}, "formation_energy_from_the_elements_in_mid_gap": {"VASP_eV": 2.43, "dft_eV": 2.34, "difference_as_percent": -3.5}, "search_by_charge": {"0": "It found no state more than 0.05 eV lower."}}}, "HSE06": {"method": {"name": "HSE06 supercell at one k-point, with the atoms relaxed from where r²SCAN left them after a search in PBEsol, and corrected for its size, with r²SCAN's changes of energy in a larger supercell of 128 atoms", "program": "Our DFT code, after the semilocal runs in VASP 6.6.1, with our own scripts for the search, the relaxations and the size correction", "known_error": "As it's run here, against 18 measured levels of s and p elements on a site (13 in Si or Ge), this method was 0.08 eV off on average, or 9% of the gap (36% at worst), and mostly too high, where guessing mid-gap is 32% off. That passed our mark. The tests of the method as it's run here weren't blind: the calculation, and our rules for which values count, were refined after results on those cases had been seen, though nothing was fitted to them. It usually binds a localised hole less deeply than the study in r²SCAN does."}, "values": {"host_band_gap_eV": 2.28, "stable_charges": [1, 0], "transition_levels": [{"charges": "+1/0", "above_valence_band_eV": 0.22, "below_conduction_band_eV": 2.06}]}}, "DD-RSH-CAM": {"method": {"name": "DD-RSH-CAM supercell at one k-point, with the atoms relaxed from where r²SCAN left them after a search in PBEsol, and corrected for its size, with r²SCAN's changes of energy in a larger supercell of 128 atoms", "program": "Our DFT code, after the semilocal runs in VASP 6.6.1, with our own scripts for the search, the relaxations and the size correction", "known_error": "As it's run here, against 16 measured levels of s and p elements on a site (13 in Si or Ge), this method was 0.10 eV off on average, or 10% of the gap (42% at worst), and mostly too high, where guessing mid-gap is 31% off. That passed our mark. It gave no value for 2 more. The tests of the method as it's run here weren't blind: the calculation, and our rules for which values count, were refined after results on those cases had been seen, though nothing was fitted to them. Localised holes have come out over 1 eV too deep, which for Li in MgO is over 150% of the measured depth."}, "values": {"host_band_gap_eV": 2.49, "stable_charges": [1, 0], "transition_levels": [{"charges": "+1/0", "above_valence_band_eV": 0.36, "below_conduction_band_eV": 2.13}]}}}, "formation_energy_from_the_elements_in_mid_gap": {"about": "The guest comes from its element at 0 K, and any atom that it replaces returns to its own, so no compound limits their chemical potentials. The Fermi level is in the middle of HSE06's gap, and each method has its own lowest charge there. The elements have r²SCAN's structures and magnetic orders in each method, but for weak moments and moves worth under 0.05 eV, and any change that r²SCAN found in a larger supercell is added in each. Unless it's noted otherwise, the r²SCAN and rev-vdW-DF2 values are VASP's, shifted by our DFT code's difference from it on single points in r²SCAN. The HSE06 value comes from the same code and supercells as its levels, with no dispersion forces. The rev-vdW-DF2 value comes from single points in VASP on r²SCAN's structures and spins, at each charge within 0.5 eV of the lowest in r²SCAN. HSE06's and rev-vdW-DF2's formation energies haven't been checked against measurements.", "r²SCAN": {"program": "VASP, shifted towards our DFT code", "charge": 0, "energy_eV": 2.34}, "HSE06": {"program": "our DFT code", "charge": 0, "energy_eV": 2.22, "by_charge_with_fermi_level_at_valence_band_top_eV": {"+1": 2.0, "0": 2.22}}, "rev-vdW-DF2": {"program": "VASP, shifted towards our DFT code", "charge": 0, "energy_eV": 2.31}, "agreement": {"on_the_sign": "they agree", "spread_eV": 0.12, "spread_as_percent_of_the_mean_size": 5}}, "explaining_quantities": {"about": "These are for the first supercell, and the charges that came out stable, except those whose energy is only an estimate. Each functional relaxes from the last one's structure, and stops once it's predicted to gain under 8 meV more (16 in r²SCAN, after its first step), so distances may be a few hundredths of an Å off its own minimum, or still the last one's. One k-point can split bonds that should be equal, by as much as 6% for a soft centre in a narrow gap, and so a splitting of that size doesn't show a real distortion. A guest's move off its site may be false too. Orbitals are Kohn–Sham ones at the supercell's one k-point, which misses the band edges, and count from that functional's own valence-band top with no correction for the cell's charge, so they aren't transition levels. The nearest atoms needn't all be bonded.", "host_band_edges_on_r²SCAN's_structure_with_the_mean_potentials_aligned": {"r²SCAN": {"valence_band_top_eV": 0.0, "conduction_band_bottom_eV": 1.93}, "HSE06": {"valence_band_top_eV": -0.3, "conduction_band_bottom_eV": 1.98}}, "host_static_permittivity_in_r²SCAN_principal_values": [9.5, 9.5, 9.5], "r²SCAN": {"moments_and_shares": "within VASP's atomic spheres", "nearest_atoms_of_the_replaced_atom_Å": {"Al": [2.37, 2.37, 2.37, 2.37]}, "by_charge": {"+1": {"nearest_atoms_Å": {"Al": [2.63, 2.63, 2.71, 2.71]}, "guest_off_its_site_Å": 0.08, "largest_move_of_a_host_atom_Å": 0.3, "percent_of_the_trapped_carrier_on_the_guest": 52}, "0": {"no_atom_moved_in_this_functional": true, "nearest_atoms_Å": {"Al": [2.61, 2.61, 2.61, 2.61]}, "guest_off_its_site_Å": 0.0, "largest_move_of_a_host_atom_Å": 0.24, "the_cell's_moment_μB": 0, "highest_filled_orbital": {"eV": 0.32, "percent_on_the_guest": 43}, "lowest_empty_orbital": {"eV": 2.43, "percent_on_the_guest": 3}}}}, "HSE06": {"moments_and_shares": "Hirshfeld's and Voronoi's, in our DFT code", "nearest_atoms_of_the_replaced_atom_Å": {"Al": [2.37, 2.37, 2.37, 2.37]}, "by_charge": {"+1": {"nearest_atoms_Å": {"Al": [2.61, 2.62, 2.72, 2.72]}, "guest_off_its_site_Å": 0.09, "largest_move_of_a_host_atom_Å": 0.31, "the_cell's_moment_μB": 1, "moment_on_the_guest_μB": 0.35, "highest_filled_orbital": {"eV": 0.03, "percent_on_the_guest": 17}, "lowest_empty_orbital": {"eV": 0.89, "percent_on_the_guest": 31}}, "0": {"nearest_atoms_Å": {"Al": [2.58, 2.58, 2.58, 2.58]}, "guest_off_its_site_Å": 0.0, "largest_move_of_a_host_atom_Å": 0.21, "the_cell's_moment_μB": 0, "highest_filled_orbital": {"eV": 0.19, "percent_on_the_guest": 21}, "lowest_empty_orbital": {"eV": 2.82, "percent_on_the_guest": 1}}}}, "DD-RSH-CAM": {"moments_and_shares": "Hirshfeld's and Voronoi's, in our DFT code", "nearest_atoms_of_the_replaced_atom_Å": {"Al": [2.37, 2.37, 2.37, 2.37]}, "by_charge": {"+1": {"nearest_atoms_Å": {"Al": [2.62, 2.62, 2.73, 2.73]}, "guest_off_its_site_Å": 0.09, "largest_move_of_a_host_atom_Å": 0.31, "the_cell's_moment_μB": 1, "moment_on_the_guest_μB": 0.35, "highest_filled_orbital": {"eV": 0.04, "percent_on_the_guest": 18}, "lowest_empty_orbital": {"eV": 1.14, "percent_on_the_guest": 30}}, "0": {"nearest_atoms_Å": {"Al": [2.58, 2.59, 2.59, 2.59]}, "guest_off_its_site_Å": 0.0, "largest_move_of_a_host_atom_Å": 0.22, "the_cell's_moment_μB": 0, "highest_filled_orbital": {"eV": 0.21, "percent_on_the_guest": 22}, "lowest_empty_orbital": {"eV": 3.03, "percent_on_the_guest": 1}}}}}, "structure": {"host": {"relaxed_in": "r²SCAN", "relaxed_by": "our DFT code", "cell": {"a": 5.478}, "sites": [["Al", "4a", 0, 0, 0], ["P", "4c", 0.25, 0.25, 0.25]], "starting_structure": "a measured one from the Crystallography Open Database"}, "defect_in_r²SCAN": {"supercell_vectors_Å": [[-8.218, 0.0, 8.218], [0.0, 8.218, 8.218], [-8.218, 8.218, 0.0]], "the_16_nearest_atoms_from_the_guest_by_charge_Å": {"+1": [["Al", 1.54, -1.46, 1.55], ["Al", -1.54, -1.45, -1.55], ["Al", -1.5, 1.68, 1.5], ["Al", 1.5, 1.68, -1.51], ["P", -2.73, 0.07, 2.73], ["P", -0.01, -2.7, 2.77], ["P", 2.77, -2.7, -0.01], ["P", -2.77, -2.7, 0.0], ["P", 0.01, -2.7, -2.78], ["P", 2.74, 0.07, -2.74], ["P", 2.78, 0.09, 2.78], ["P", -2.78, 0.09, -2.78], ["P", 2.77, 2.86, 0.03], ["P", -2.77, 2.86, -0.04], ["P", 0.04, 2.86, 2.77], ["P", -0.04, 2.86, -2.78]], "0": [["Al", 1.5, 1.51, -1.5], ["Al", -1.5, 1.51, 1.5], ["Al", -1.51, -1.5, -1.51], ["Al", 1.51, -1.5, 1.51], ["P", 2.77, -2.76, -0.01], ["P", 0.01, -2.76, -2.77], ["P", -0.01, -2.76, 2.77], ["P", -2.77, -2.77, 0.01], ["P", 2.77, 0.02, 2.77], ["P", -2.77, 0.02, -2.77], ["P", 2.77, 0.0, -2.77], ["P", -2.77, -0.01, 2.77], ["P", -0.02, 2.77, -2.77], ["P", 0.01, 2.77, 2.77], ["P", 2.77, 2.77, 0.01], ["P", -2.77, 2.78, -0.01]]}}}, "notes": {"on all the methods": ["Charges from +2 to −2 were calculated, in a supercell of 54 atoms whose images lie 11.6 Å apart. There, at one mean-value k-point, away from Γ, VASP relaxed 27 defect structures with PBEsol, and then, with r²SCAN, the best at each charge that the defect held. A relaxation stops, often at its first step in the second functional, once it is predicted to gain under 4 meV more in the first or 8 meV in the second (16 after its first step), and that gain is counted. One that runs out of steps may have up to 50 meV left. The size correction (after Kumagai and Oba) uses a static permittivity of 9.5. Of the structures in PBEsol, 12 began from random distortions, at charges of +2, +1 and 0. Where PBEsol left other forms near the best there, the lowest few were relaxed in r²SCAN too. That stage found no clearly lower state that is counted.", "Spin–orbit coupling is left out, and could move a level in the 6p shell of Bi by half an eV or more, though hardly one in its 6s shell.", "An electron that might trap itself beside it wasn't sought.", "Only the nearest neighbours are listed, so longer bonds may be left out.", "Every value leaves out spin–orbit coupling, which in r²SCAN narrows the host's gap by 0.02 eV (1%).", "The host was relaxed with its symmetry kept. On a coarser k-mesh that both codes took, VASP's gap with the supercell's PAW files differs from our DFT code's in HSE06 by +0.004 eV (+0.2%), and in DD-RSH-CAM by +0.014 eV (+0.6%).", "DD-RSH-CAM's share of exact exchange comes from the electronic permittivity in r²SCAN, and wasn't made self-consistent. Fitted to the screening in the random-phase approximation on r²SCAN's bands, its inverse range is 1.23 Å⁻¹.", "The search can still miss a lower structure. In 91 settled defects of a random sample, twelve further random starting structures at each charge that they held lowered the least energy at some Fermi level by over 0.1 eV in 11, in r²SCAN's first supercell. The median of those falls was 0.4 eV (17% of the gap), and the largest 1.9 eV. Counting unstable charges too, 27 of 424 states fell by over 0.1 eV. This record's values include no such further random structures.", "To scale any error here, 0.1 eV is 4.4% of this crystal's gap in HSE06. The tests and other runs of ours that the methods' notes cite mostly used earlier builds of the programs."], "on r²SCAN": ["Aligned by the mean electrostatic potential, HSE06's valence-band top lies 0.30 eV below r²SCAN's, and its conduction-band bottom 0.05 eV above r²SCAN's, whose gap is 1.93 eV with the supercell's settings. Unless it is said below, a deep level stays put while those edges move, so its depth changes by that edge's shift.", "With r²SCAN, VASP also relaxed the states that are stable or nearly so in a larger supercell, of 128 atoms whose images lie 15.5 Å apart, and corrected them likewise. That changed their energies by −0.01 eV at +2, −0.01 eV at +1, +0.02 eV at +1 with the hole trapped and −0.11 eV at 0. The results include those changes, while the structures are the first cell's. Any other charge takes the change of the nearest one that was repeated without a trapped carrier. Counting from the valence-band top, the first cell alone gave (+1/0) at 0.58 eV. A still larger cell might move (+1/0) and the formation energy by up to as much again, either way.", "At the level (+1/0) the hole is localised on a single Bi (one with 4 Al neighbours). Its energy is taken from the orbital that it empties, in the distorted cell with that orbital filled, since r²SCAN would spread it out, and moves with the valence-band top from r²SCAN to HSE06.", "At a charge of 0, it has 4 Al at 2.61 Å, where P had 4 Al at 2.37 Å. At a charge of +1 the defect has the localised hole. 52% of its orbital is on one Bi, with 21% in all on two P nearby. The Bi's 4 bonds to Al, of 2.61 Å, lengthen by between 0.02 and 0.11 Å.", "At a charge of +1 the defect can capture an electron from the conduction-band bottom, which frees 1.84 eV. The atoms then move, by 1.5 amu^½ Å in mass-weighted distance, and give 0.28 eV to phonons, so the emission peaks at 1.56 eV. That relaxation includes its change of −0.01 eV from the first supercell to the larger one in r²SCAN, since that cell changed the two charges' energies unequally. Of the first supercell's 0.29 eV, 0.06 eV is the correction for the cell's size, mostly for the ions' polarisation beyond it. The motion and its forces are only those within the cell. By the forces that set off that motion, the phonons' mean energy is 43 meV, and so the Huang–Rhys factor is 6.4. That makes the band 0.26 eV wide at half its height in the cold, and 0.31 eV at 300 K. The two states' parabolas cross 2.2 eV up, which is the classical barrier to capture without light. Any error in HSE06's gap passes into these energies. Stiff modes rule the phonons' mean energy, so the Huang–Rhys factor is a lower bound. In our tests of an earlier version of this method in GaN, emission peaks were 0.15 to 0.9 eV too low, or 4 to 26% of its gap.", "The formation energies count from the elements at 0 K, and not from a real growth, since a compound that limits that is held out so that predictions can be checked on it. So they don't tell how readily the defect forms, and may be below zero."], "on HSE06": ["Our DFT code then relaxed the perfect cell and five of the defect's structures in HSE06, on the same lattice. The perfect cell's atoms hardly moved. The valence-band top is the perfect cell's highest level, moved by HSE06's step from its k-point to the true top, and the gap of 2.3 eV is HSE06's by our DFT code.", "At each structure's end our DFT code searched for a lower electronic state, with the net spin free. The atoms were held in that search, so it can miss a state that is lower only once they have moved. For the states that count it found none more than 0.03 eV lower.", "With r²SCAN, VASP also relaxed the states that are stable or nearly so in a larger supercell, of 128 atoms whose images lie 15.5 Å apart, and corrected them likewise. That changed their energies by −0.01 eV at +2, +0.02 eV at +1 and −0.11 eV at 0. HSE06 wasn't run in that cell, and its energies at those charges are given the same changes. A still larger cell might move a level by up to as much again, either way. Any other charge takes the change of the nearest one that was repeated without a trapped carrier. Where its own hole is spread and not trapped, that state takes the change of the one without it.", "No negative state was found to be stable in the gap.", "Counting from the valence-band top, the study from r²SCAN's energies, in the same gap, has (+1/0) at 0.44 eV. That study's energy at a charge of +1 isn't plain r²SCAN's, whose self-interaction tends to spread a carrier. The trapped hole's energy is taken from its orbital, as calculated in the same structure without that carrier.", "At a charge of 0, it has 4 Al at 2.58 Å, where P had 4 Al at 2.37 Å. At a charge of +1, with one unpaired electron and 35% of the atoms' spin on one Bi, it has 4 Al at 2.61 to 2.72 Å, where P had 4 Al at 2.37 Å.", "The defect's own relaxation in HSE06 gained 0.02 eV at +2, 0.01 eV at +1 and 0.00 eV at 0. With self-interaction taken out, the study in r²SCAN traps a hole 0.44 eV from the valence-band top, at a charge of +1. Methods can differ by half an eV or more on such a carrier, even on one structure.", "Of that relaxation, 0.06 eV is the correction for the cell's size, mostly for the ions' polarisation beyond it. The motion and its forces are only those within the cell. By the forces that set off that motion, the phonons' mean energy is 43 meV, and so the Huang–Rhys factor is 8.0. That makes the band 0.28 eV wide at half its height in the cold, and 0.35 eV at 300 K. The two states' parabolas cross 2.2 eV up, which is the classical barrier to capture without light. Any error in HSE06's gap passes into these energies. Stiff modes rule the phonons' mean energy, so the Huang–Rhys factor is a lower bound. This hybrid's light, as it's calculated here, wasn't checked against measurement."], "on DD-RSH-CAM": ["Our DFT code then relaxed the perfect cell and five of the defect's structures in DD-RSH-CAM, on the same lattice. The perfect cell's atoms hardly moved. The valence-band top is the perfect cell's highest level, moved by DD-RSH-CAM's step from its k-point to the true top, and the gap of 2.5 eV is DD-RSH-CAM's by our DFT code. DD-RSH-CAM's share of exact exchange falls from 100% at short range to 14% at long range, which is the inverse of the crystal's electronic permittivity, and is half way between at 0.4 Å.", "At each structure's end our DFT code searched for a lower electronic state, with the net spin free. The atoms were held in that search, so it can miss a state that is lower only once they have moved. For the states that count it found none more than 0.03 eV lower.", "With r²SCAN, VASP also relaxed the states that are stable or nearly so in a larger supercell, of 128 atoms whose images lie 15.5 Å apart, and corrected them likewise. That changed their energies by −0.01 eV at +2, +0.02 eV at +1 and −0.11 eV at 0. DD-RSH-CAM wasn't run in that cell, and its energies at those charges are given the same changes. A still larger cell might move a level by up to as much again, either way. Any other charge takes the change of the nearest one that was repeated without a trapped carrier. Where its own hole is spread and not trapped, that state takes the change of the one without it.", "No negative state was found to be stable in the gap.", "Counting from the valence-band top, the study from r²SCAN's energies, in HSE06's gap of 2.3 eV, has (+1/0) at 0.44 eV. That puts (+1/0) 1.84 eV below HSE06's conduction-band bottom. That study's energy at a charge of +1 isn't plain r²SCAN's, whose self-interaction tends to spread a carrier. The trapped hole's energy is taken from its orbital, as calculated in the same structure without that carrier.", "At a charge of 0, it has 4 Al at 2.59 Å, where P had 4 Al at 2.37 Å. At a charge of +1, with one unpaired electron and 35% of the atoms' spin on one Bi, it has 4 Al at 2.62 to 2.73 Å, where P had 4 Al at 2.37 Å.", "The defect's own relaxation in DD-RSH-CAM gained 0.02 eV at +2, 0.01 eV at +1 and 0.00 eV at 0. With self-interaction taken out, the study in r²SCAN traps a hole 0.44 eV from the valence-band top, at a charge of +1. Methods can differ by half an eV or more on such a carrier, even on one structure.", "Of that relaxation, 0.06 eV is the correction for the cell's size, mostly for the ions' polarisation beyond it. The motion and its forces are only those within the cell. By the forces that set off that motion, the phonons' mean energy is 43 meV, and so the Huang–Rhys factor is 8.1. That makes the band 0.29 eV wide at half its height in the cold, and 0.35 eV at 300 K. The two states' parabolas cross 2.3 eV up, which is the classical barrier to capture without light. Any error in DD-RSH-CAM's gap passes into these energies. Stiff modes rule the phonons' mean energy, so the Huang–Rhys factor is a lower bound. This hybrid's light, as it's calculated here, wasn't checked against measurement."]}, "run_times": ["HSE06 single point, with a search for lower states, in our DFT code, 2 runs (54 atoms): 66 to 76 s each on 8 vCPUs (AMD EPYC, Intel Xeon).", "HSE06 relaxation, with a search for lower states, in our DFT code, 6 runs (54 atoms): 26 to 1,203 s each on 8 vCPUs (AMD EPYC, Intel Xeon).", "HSE06 band edges of the host in our DFT code (2 atoms): 4 s on 16 vCPUs (AMD EPYC).", "DD-RSH-CAM single point, with a search for lower states, in our DFT code, 2 runs (54 atoms): 77 to 87 s each on 8 vCPUs (AMD EPYC, Intel Xeon).", "DD-RSH-CAM relaxation, with a search for lower states, in our DFT code, 6 runs (54 atoms): 34 to 380 s each on 8 vCPUs (AMD EPYC).", "DD-RSH-CAM band edges of the host in our DFT code (2 atoms): 5 s on 16 vCPUs (AMD EPYC).", "HSE06 single point of a reference in our DFT code, 2 runs (2 to 4 atoms): 9 to 16 s each on 8 vCPUs (AMD EPYC).", "r²SCAN single point, with a search for lower states, in our DFT code, 3 runs (54 atoms): 21 to 31 s each on 8 vCPUs (AMD EPYC, Intel Xeon).", "r²SCAN single point of a reference in our DFT code, 2 runs (2 to 4 atoms): 3 to 4 s each on 8 vCPUs (AMD EPYC)."]}